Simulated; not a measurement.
{"formula": "ZnInGaO4", "crystal": "ordered InGaZnO4", "space_group": "R3m", "property": "how much a point defect lowers the lattice thermal conductivity", "of": {"defect": "Sr on In's site", "site": "3a (0, 0, 0.2153)", "charge": -1, "unpaired_electrons": 0, "guest's_distance_from_that_site_in_r²SCAN_Å": 0.0, "masses_amu": {"Sr": 87.6, "In": 114.8}, "1e20_per_cm3_as_percent_of_the_atoms": 0.12}, "series": ["Defects on In's site in ordered InGaZnO4, at a charge of −1, as scatterers of heat", "Sr on In's site in ordered InGaZnO4, at each charge, as a scatterer of heat", "Sr on In's site in different crystals, at a charge of −1, as a scatterer of heat"], "method": {"programs": "VASP 6.6.1 for the forces, phono3py 4.13 for three-phonon scattering and the Boltzmann equation, FourPhonon 1.3 for four-phonon scattering, and our own scripts for the sum over the three lowest branches, isotope scattering (by Tamura's formula), relaxations, force constants and T-matrix", "steps": ["The defect's spin and starting structure were taken from a separate search of ours in VASP, among several structures. By that search's energies in r²SCAN, set against HSE06's band edges, this is its stable charge for Fermi levels from 0.7 to 3.03 eV above the valence-band top, in a gap of 3.03 eV.", "It was relaxed in r²SCAN in supercells of 63 and 175 sites, and from r²SCAN's structure in HSE06 and in PBEsol in 63, each at that method's own lattice constants, in a uniform background charge. Its distances and stretching constants are given for the large supercell in r²SCAN, and for the small one in the other two.", "In each of those, force constants were calculated for the guest and its first neighbours, and for any far-moved or spin-bearing atoms and their neighbours, by moves of ±0.02 Å, with symmetry used for equivalent atoms. In r²SCAN's small supercell that was done for the nearest 14 atoms, out to about the second neighbours, and every method takes the outer ones' part from there. HSE06 and PBEsol take the change from the small supercell to the large one from r²SCAN. Further out, to about 9 Å, the change in the force constants comes from the defect's strain and the pure crystal's third-order constants.", "Each phonon's rate of scattering is the T-matrix's, which holds to all orders for one defect in an endless crystal (after Mingo and others, 2010). It's averaged over the defect's orientations, multiplied by the concentration, and added to the phonon's other rates. A rate that is given for a frequency is a weighted mean over the phonons within about 12% of it, each scaled to it as the fourth power (or within about 20% and as the square, for the pure crystal's). So near a sharp resonance it can be far from the rate at that very frequency. Mass and bonds interfere, so their separate parts don't add up to the whole. A resonance here is a frequency at which one scattering channel's phase shift rises through an odd multiple of π/2, where that channel scatters as strongly as it can. It may be sharp or very broad, and is counted only if the shift goes on by at least 0.1π before it falls back. The shifts are found with the crystal's spectrum smoothed over about 0.2% of its highest frequency, so a resonance that needs a sharper feature of that spectrum, such as a flat band's edge, isn't counted. In 200 tests on coarser grids of frequencies and wavevectors, 96% gave the same result within 3%. In the others the lowest resonance moved by up to 60%, or was found on only one grid.", "The pure crystal was relaxed in each method, at 0 K and with no thermal expansion. HSE06's was relaxed in r²SCAN with the hybrid's change in the forces and stress added, as found in a supercell of 63 atoms.", "Its harmonic force constants come from moving each atom by ±0.02 Å, in r²SCAN in a supercell of 224 atoms. HSE06's and PBEsol's are those, plus the method's own difference from r²SCAN in 63 atoms. Each supercell has one k-point, away from Γ, and a cutoff of 420 eV. The dipoles' long-range part has VASP's Born charges in PBEsol, and the electronic permittivity in r²SCAN from our DFT code. It's multiplied by 1.07 in HSE06 and 0.89 in PBEsol, as fitted to their distant force constants.", "Its third- and fourth-order constants were fitted to the forces in small, randomly shaken supercells, in r²SCAN and in PBEsol. HSE06 has no fit of its own. It takes r²SCAN's, with the third order multiplied by 0.97, the ratio of the two methods' cubic forces in one shaken supercell.", "The conductivity is the lattice's alone, with three-phonon, four-phonon and natural isotope scattering, and is a mean over directions unless one is named. Relaxation times were summed over a mesh of 4,761 wavevectors, except in the three lowest branches, which our own script summed over 6,000 distinct ones that crowd towards Γ. There the three- and four-phonon rates are interpolated, with the three-phonon ones near Γ calculated on meshes two and four times as fine. For longer waves than were calculated, both are taken to fall as the square of the frequency. What the full solution of the Boltzmann equation adds to the relaxation times' result was taken from a mesh of 729 wavevectors, and the tunnelling between branches was added."], "known_error": "This method missed our pass mark against measurements at 300 K. For 11 impurities that give few free carriers, r²SCAN's added thermal resistivity is typically off by a factor of 1.6, either way, where the mark was 1.5. The worst three are off by 2.5 to 3, and the conductivity itself typically by 22%. Of 21 pairs of their samples that differ clearly, 15 are in the right order. A twelfth impurity gave no result. No oxide is in that check. It's much worse for dopants that give free carriers. For five in Si, 3C-SiC and GaN, the measured added resistivity is typically four times r²SCAN's, and can be far more, probably because the carriers' own scattering is left out. So these values aren't those of a crystal with that many free carriers. The change in the force constants is cut off beyond the nearest atoms, in every method alike. Against r²SCAN's own forces for a frozen sound wave, on ten dopants, that put the bonds' part of the scattering off by about 10% in the middle of the acoustic band, and by a typical factor of 1.5 (2.7 at worst) at the lowest frequencies tested, either way. Against published calculations of 12 defects, r²SCAN's added resistivity is within 40% for nine. For three shallow dopants it's about two to four times smaller than theirs, which we haven't explained."}, "results": {"r²SCAN": {"mean_conductivity_at_300_K_without_free_carriers_W_per_m_K": {"pure": 24.6, "1e17 per cm³": 24.6, "1e18 per cm³": 24.6, "1e19 per cm³": 24.4, "1e20 per cm³": 23.1, "1e21 per cm³": 17.5}, "defects_per_cm3_that_lower_it_by": {"a tenth": 1.9e+20, "half": "over 1e21"}, "with_1e20_defects_per_cm3": {"fall_at_300_K_percent": 6.2, "added_thermal_resistivity_at_300_K_m_K_per_kW": 2.7, "conductivity_at_300_K_with_part_of_the_scattering_W_per_m_K": {"the change of mass alone": 24.3, "the change of the bonds alone": 22.6}, "other_conductivities_W_per_m_K": {"across c, at 300 K": {"pure": 27.8, "with_defects": 26.0}, "along c, at 300 K": {"pure": 18.2, "with_defects": 17.4}, "at 200 K": {"pure": 43.5, "with_defects": 39.2}, "at 400 K": {"pure": 17.2, "with_defects": 16.4}, "at 600 K": {"pure": 10.6, "with_defects": 10.3}, "with boundaries that limit free paths to 20 nm, at 300 K": {"pure": 5.76, "with_defects": 5.53}, "with boundaries that limit free paths to 100 nm, at 300 K": {"pure": 10.4, "with_defects": 9.73}, "with boundaries that limit free paths to 1000 nm, at 300 K": {"pure": 17.0, "with_defects": 15.7}}, "below_which_half_of_the_heat_is_carried_by_relaxation_times_at_300_K": {"frequency_THz": {"pure": 1.7}, "free_path_nm": {"pure": 180}}, "mean_scattering_rates_of_phonons_at_300_K_per_ns": {"0.5 THz": {"by_the_defects": 0.007, "by_their_mass_alone": 0.00089, "by_their_bonds_alone": 0.0063, "in_the_pure_crystal": 1.8}, "1 THz": {"by_the_defects": 0.1, "by_their_mass_alone": 0.014, "by_their_bonds_alone": 0.099, "in_the_pure_crystal": 8.0}, "1.5 THz": {"by_the_defects": 0.51, "by_their_mass_alone": 0.076, "by_their_bonds_alone": 1.3, "in_the_pure_crystal": 21}, "2 THz": {"by_the_defects": 39, "by_their_mass_alone": 0.2, "by_their_bonds_alone": 17, "in_the_pure_crystal": 37}, "4 THz": {"by_their_mass_alone": 5.1, "by_their_bonds_alone": 28, "in_the_pure_crystal": 170}}}, "lowest_resonance": {"frequency_THz": 2.0}, "the_guest's_neighbours": [{"to": "6 O", "distance_Å": 2.43, "stretching_constant_eV_per_Å2": 3.5}], "In's_neighbours_in_the_pure_crystal": [{"to": "6 O", "distance_Å": 2.19, "stretching_constant_eV_per_Å2": 4.3}], "principal_stiffnesses_against_moving_that_atom_alone_eV_per_Å2": {"Sr": [6.0, 14.4, 14.4], "In in the pure crystal": [10.3, 19.5, 19.5]}}, "HSE06": {"mean_conductivity_at_300_K_without_free_carriers_W_per_m_K": {"pure": 25.5, "1e17 per cm³": 25.5, "1e18 per cm³": 25.5, "1e19 per cm³": 25.3, "1e20 per cm³": 24.0, "1e21 per cm³": 18.3}, "defects_per_cm3_that_lower_it_by": {"a tenth": 1.9e+20, "half": "over 1e21"}, "with_1e20_defects_per_cm3": {"fall_at_300_K_percent": 6.0, "added_thermal_resistivity_at_300_K_m_K_per_kW": 2.5, "conductivity_at_300_K_with_part_of_the_scattering_W_per_m_K": {"the change of mass alone": 25.2, "the change of the bonds alone": 23.4}, "other_conductivities_W_per_m_K": {"across c, at 300 K": {"pure": 28.7, "with_defects": 26.8}, "along c, at 300 K": {"pure": 19.1, "with_defects": 18.2}, "at 200 K": {"pure": 44.8, "with_defects": 40.5}, "at 400 K": {"pure": 17.8, "with_defects": 17.0}, "at 600 K": {"pure": 11.0, "with_defects": 10.7}, "with boundaries that limit free paths to 20 nm, at 300 K": {"pure": 5.88, "with_defects": 5.64}, "with boundaries that limit free paths to 100 nm, at 300 K": {"pure": 10.7, "with_defects": 9.99}, "with boundaries that limit free paths to 1000 nm, at 300 K": {"pure": 17.4, "with_defects": 16.1}}, "below_which_half_of_the_heat_is_carried_by_relaxation_times_at_300_K": {"frequency_THz": {"pure": 1.7}, "free_path_nm": {"pure": 180}}, "mean_scattering_rates_of_phonons_at_300_K_per_ns": {"0.5 THz": {"by_the_defects": 0.0061, "by_their_mass_alone": 0.00084, "by_their_bonds_alone": 0.0053, "in_the_pure_crystal": 1.7}, "1 THz": {"by_the_defects": 0.086, "by_their_mass_alone": 0.013, "by_their_bonds_alone": 0.082, "in_the_pure_crystal": 8.2}, "1.5 THz": {"by_the_defects": 0.41, "by_their_mass_alone": 0.074, "by_their_bonds_alone": 0.68, "in_the_pure_crystal": 20}, "2 THz": {"by_the_defects": 20, "by_their_mass_alone": 0.2, "by_their_bonds_alone": 45, "in_the_pure_crystal": 35}, "3 THz": {"by_the_defects": 27, "by_their_mass_alone": 10, "by_their_bonds_alone": 28, "in_the_pure_crystal": 120}, "4 THz": {"by_the_defects": 10, "by_their_mass_alone": 4.6, "by_their_bonds_alone": 25, "in_the_pure_crystal": 170}}}, "lowest_resonance": {"frequency_THz": 2.1}, "the_guest's_neighbours": [{"to": "6 O", "distance_Å": 2.41, "stretching_constant_eV_per_Å2": 3.5}], "In's_neighbours_in_the_pure_crystal": [{"to": "6 O", "distance_Å": 2.19, "stretching_constant_eV_per_Å2": 4.1}], "principal_stiffnesses_against_moving_that_atom_alone_eV_per_Å2": {"Sr": [6.1, 14.3, 14.3], "In in the pure crystal": [10.3, 19.5, 19.5]}}, "PBEsol": {"mean_conductivity_at_300_K_without_free_carriers_W_per_m_K": {"pure": 23.3, "1e17 per cm³": 23.3, "1e18 per cm³": 23.3, "1e19 per cm³": 23.1, "1e20 per cm³": 21.9, "1e21 per cm³": 16.6}, "defects_per_cm3_that_lower_it_by": {"a tenth": 1.9e+20, "half": "over 1e21"}, "with_1e20_defects_per_cm3": {"fall_at_300_K_percent": 6.1, "added_thermal_resistivity_at_300_K_m_K_per_kW": 2.8, "conductivity_at_300_K_with_part_of_the_scattering_W_per_m_K": {"the change of mass alone": 23.0, "the change of the bonds alone": 21.4}, "other_conductivities_W_per_m_K": {"across c, at 300 K": {"pure": 26.2, "with_defects": 24.5}, "along c, at 300 K": {"pure": 17.5, "with_defects": 16.7}, "at 200 K": {"pure": 41.0, "with_defects": 37.0}, "at 400 K": {"pure": 16.3, "with_defects": 15.6}, "at 600 K": {"pure": 10.2, "with_defects": 9.9}, "with boundaries that limit free paths to 20 nm, at 300 K": {"pure": 5.48, "with_defects": 5.25}, "with boundaries that limit free paths to 100 nm, at 300 K": {"pure": 9.81, "with_defects": 9.2}, "with boundaries that limit free paths to 1000 nm, at 300 K": {"pure": 16.0, "with_defects": 14.9}}, "below_which_half_of_the_heat_is_carried_by_relaxation_times_at_300_K": {"frequency_THz": {"pure": 1.6}, "free_path_nm": {"pure": 190}}, "mean_scattering_rates_of_phonons_at_300_K_per_ns": {"0.5 THz": {"by_the_defects": 0.0091, "by_their_mass_alone": 0.00097, "by_their_bonds_alone": 0.0083, "in_the_pure_crystal": 1.9}, "1 THz": {"by_the_defects": 0.12, "by_their_mass_alone": 0.015, "by_their_bonds_alone": 0.12, "in_the_pure_crystal": 8.4}, "1.5 THz": {"by_the_defects": 0.62, "by_their_mass_alone": 0.083, "by_their_bonds_alone": 2.3, "in_the_pure_crystal": 22}, "2 THz": {"by_the_defects": 32, "by_their_mass_alone": 0.23, "by_their_bonds_alone": 9.1, "in_the_pure_crystal": 40}, "4 THz": {"by_the_defects": 14, "by_their_mass_alone": 6.0, "by_their_bonds_alone": 26, "in_the_pure_crystal": 190}}}, "lowest_resonance": {"frequency_THz": 1.9}, "the_guest's_neighbours": [{"to": "6 O", "distance_Å": 2.41, "stretching_constant_eV_per_Å2": 3.5}], "In's_neighbours_in_the_pure_crystal": [{"to": "6 O", "distance_Å": 2.19, "stretching_constant_eV_per_Å2": 4.1}], "principal_stiffnesses_against_moving_that_atom_alone_eV_per_Å2": {"Sr": [5.7, 13.4, 13.4], "In in the pure crystal": [9.7, 18.4, 18.4]}}}, "structure": {"host": {"cell_in_Å": {"r²SCAN": {"a": 3.317, "c": 25.809}, "HSE06": {"a": 3.313, "c": 25.837}, "PBEsol": {"a": 3.317, "c": 25.791}}, "sites_in_r²SCAN": [["Zn", "3a", 0.0, 0.0, -0.0004], ["In", "3a", 0.0, 0.0, 0.2153], ["Ga", "3a", 0.0, 0.0, 0.4313], ["O", "3a", 0.0, 0.0, 0.0973], ["O", "3a", 0.0, 0.0, 0.3548], ["O", "3a", 0.0, 0.0, 0.507], ["O", "3a", 0.0, 0.0, 0.9232]], "starting_structure": "a calculated one from the Materials Project"}, "the_guest's_place_in_r²SCAN_as_fractions_of_the_cell": [0.0, 0.0, 0.215], "nearby_atoms_in_r²SCAN_in_Å_from_the_guest_with_x_along_a_and_y_in_the_plane_of_a_and_b": [["Sr", 0.0, 0.0, 0.0], ["O", -1.87, 1.08, 1.12], ["O", 0.0, -2.16, 1.12], ["O", -1.87, -1.08, -1.11], ["O", 1.87, 1.08, 1.12], ["O", 0.0, 2.16, -1.11], ["O", 1.87, -1.08, -1.11], ["O", 0.0, 0.0, -2.89], ["In", 1.67, -2.91, 0.01], ["In", 1.68, 2.9, 0.01], ["In", -1.68, 2.9, 0.01], ["In", 3.35, 0.0, 0.01], ["In", -3.35, 0.0, 0.01], ["In", -1.67, -2.91, 0.01]]}, "notes": {"on all the methods": ["These values are for this defect alone, spread at random, with no clusters or precipitates. The higher concentrations may be far more than the crystal can dissolve.", "A charged defect comes with free carriers or with other defects that balance its charge, and their own scattering is left out, as is any heat that carriers conduct. For a shallow dopant, the free carriers can scatter more than the dopant does.", "The charge's pull on the ions is included only within the supercell. In 16 tests in r²SCAN, carrying it on to 11 Å by Coulomb's law typically raised the added resistivity by about 10% (from −4 to +21%), so it's probably a little low here, unless other charges screen that pull. The rates at the lowest frequencies typically rose by half, and at most nearly threefold, while some others fell. In 56 more tests it moved the lowest resonance by over 10% in about a tenth, and at most by a factor of two.", "In r²SCAN the defect has less symmetry in the small supercell than in the large one. So where HSE06 and PBEsol split neighbours or stiffnesses that are alike in r²SCAN, that's probably their small supercell's doing.", "Spin–orbit coupling is left out.", "In r²SCAN, the added resistivity at 1e20 per cm³ changes by under 0.1% without the finest mesh of wavevectors, by relaxation times, and by 3.7% if the second neighbours' own force constants come from the strain alone.", "The real material's atoms are disordered, which scatters phonons strongly. This ordered model conducts much better, so a defect lowers its conductivity by a larger share.", "The pure crystal's own force constants and scattering rates were calculated once beforehand, in 1,491 core-hours, which the runs below leave out.", "VASP prints its BRMIX warning once in a charged cell's first, rough run, since that starts from neutral atoms' density. That one is harmless."]}, "run_times": ["r²SCAN relaxation in VASP (63 atoms): 760 s on 16 vCPUs (Intel Xeon).", "r²SCAN force constants in VASP, 2 runs (63 atoms): 2,644 to 3,320 s each on 16 vCPUs (AMD EPYC).", "the change in the force constants, and the supercell's stability, 4 runs: 2 to 3 s each on 4 vCPUs (AMD EPYC).", "r²SCAN relaxation in VASP (175 atoms): 2,738 s on 32 vCPUs (AMD EPYC).", "r²SCAN force constants in VASP, 3 runs (175 atoms): 3,029 to 3,660 s each on 32 vCPUs (AMD EPYC).", "the T-matrix, and the Boltzmann equation in phono3py, 3 runs: 266 to 380 s each on 16 vCPUs (AMD EPYC).", "the scattering's phase shifts, for any resonances, 3 runs: 75 to 84 s each on 16 vCPUs (Intel Xeon).", "HSE06 relaxation in VASP (63 atoms): 1,129 s on 16 vCPUs (AMD EPYC).", "HSE06 force constants in VASP, 5 runs (63 atoms): 2,068 to 2,690 s each on 16 vCPUs (AMD EPYC, Intel Xeon).", "PBEsol relaxation in VASP (63 atoms): 239 s on 16 vCPUs (Intel Xeon).", "PBEsol force constants in VASP (63 atoms): 1,515 s on 16 vCPUs (AMD EPYC)."]}